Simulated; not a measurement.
{"formula": "C2H8MnN10", "space_group": "P2_1", "property": "refractive index and optical absorption", "method": {"name": "r²SCAN+rVV10 by independent particles, moved to HSE06's gap, without excitons, local fields, phonons or spin–orbit coupling", "program": "dft", "known_error": "We have no test on magnets, and in our tests on 54 other crystals with direct gaps over 1.2 eV, it missed the refractive index measured below the gap by 3% on average."}, "notes": ["In a magnet one shift for all transitions is crude, and those within an ion's own shell, which colour many such crystals, are missing.", "The onsets share the error of HSE06's gap. We have no test on such salts of divalent manganese, and in our tests on ten ionic halides without moments, to which it gave 4 to 6 eV, HSE06 was 1.1 to 2.6 eV narrower than the measured band gap.", "The remaining notes are on the crystal's structure and ground state.", "r²SCAN makes azides too stable beside N₂. So an azide can seem stable though the real one would release energy by giving off N₂.", "Without a U, the gap in r²SCAN+rVV10 of a compound with moments on an open d shell can be several times too narrow.", "r²SCAN+rVV10 can choose the wrong magnetic order, or give one to a crystal that really has none."], "caution": "The crystal's structure or ground state is in some doubt; see the notes after the results.", "structure": {"cell": {"a": 6.088, "b": 9.895, "c": 6.912, "beta": 93.94}, "sites": [["Mn", "2a", 0.0899, 0.001, 0.2579], ["C", "2a", 0.3766, 0.4044, 0.273], ["C", "2a", 0.5002, 0.1338, 0.8166], ["N", "2a", 0.0268, 0.1224, 0.5105], ["N", "2a", 0.0261, 0.174, 0.0684], ["N", "2a", 0.059, 0.728, 0.4773], ["N", "2a", 0.0705, 0.7731, 0.9691], ["N", "2a", 0.1487, 0.832, 0.4635], ["N", "2a", 0.1669, 0.8736, 0.0121], ["N", "2a", 0.2495, 0.4352, 0.7818], ["N", "2a", 0.4058, 0.4915, 0.733], ["N", "2a", 0.4358, 0.9991, 0.739], ["N", "2a", 0.4382, 0.0495, 0.3146], ["H", "2a", 0.2495, 0.4527, 0.3527], ["H", "2a", 0.3123, 0.3817, 0.126], ["H", "2a", 0.3216, 0.9559, 0.8257], ["H", "2a", 0.359, 0.0113, 0.6036], ["H", "2a", 0.3523, 0.1927, 0.8342], ["H", "2a", 0.3981, 0.6839, 0.2852], ["H", "2a", 0.4072, 0.6204, 0.0447], ["H", "2a", 0.4356, 0.3124, 0.3458]], "relaxed_in": "r²SCAN+rVV10", "starting_structure": "a measured one from the Crystallography Open Database"}, "values": {"refractive_index_at_long_wavelengths": 1.84, "electronic_permittivity": 3.37, "refractive_index_at_589_nm": 1.89, "refractive_index_at_589_nm_by_polarisation": {"nearly perpendicular to the ab plane": 1.61, "at 10° from a": 1.94, "along b": 2.08}, "birefringence_at_long_wavelengths": 0.422, "birefringence_at_589_nm": 0.464, "abbe_number": 22, "onset_of_direct_absorption_at_1_per_μm_eV": 4.3, "onset_above_band_gap_eV": 0.08, "onset_of_direct_absorption_at_10_per_μm_eV": 4.39, "direct_absorption_at_589_nm_per_μm": 0, "efficiency_of_an_ideal_solar_cell_0.5_μm_thick_by_direct_absorption_percent": 0.0}, "ground_state": {"method": "r²SCAN+rVV10", "program": "dft", "energy_above_hull_meV_per_atom": 297, "magnetic_order": "antiferromagnetic"}, "notes_on_the_results": {"notes": ["Every transition is moved up by 1.42 eV, which makes the least direct gap 4.29 eV, as in HSE06. The band gap in HSE06 is 4.22 eV, and without phonons nothing is absorbed between the two.", "The transition across r²SCAN+rVV10's least direct gap is weak: its Kane energy 2|p|²/m is 0.01 eV, as a mean over polarisations. Several states lie at each end, and the Kane energy is summed over those at one end. The first transition at that point whose mean Kane energy is 1 eV or more lies 1.35 eV higher. But absorption is strong just above that gap, so the transition across the least direct gap doesn't describe the edge.", "The polarisations' onsets lie close together: their spread, from where one reaches 1 per μm to where all do, is 0.02 eV.", "Up to 11 eV, the mean ε₂, smoothed by 0.1 eV, has peaks of 2.2 at 4.6 eV, 4.1 at 5.7 eV and 5.2 at 7.6 eV.", "The remaining notes are on the crystal's structure and ground state.", "Its volume ends 7% smaller than in the measured structure from which it began."]}, "run_times": {"this_property": ["HSE06 single point with band energies (84 atoms, 12 k-points, bands at 6 k-points, spin-polarised): 2.7 min on 32 vCPUs (AMD EPYC).", "r²SCAN+rVV10 single point with independent-particle optics, 2 runs (84 atoms, 54 k-points, spin-polarised): 6.4 min (1 k-point for the optics, 137 empty bands) and 1.9 h (222 empty bands, k·p interpolation between the k-points) on 16 vCPUs (AMD EPYC).", "Together these used 34 vCPU-hours."]}}